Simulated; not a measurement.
{"formula": "Y4NiGe8", "space_group": "Pmm2", "property": "orbital make-up of the electronic states", "method": {"name": "r²SCAN, with Löwdin's projections of the states", "program": "our DFT code", "known_error": "In our tests on 61 crystals, our DFT code and VASP agreed within 0.05 eV on a centre and 1 point on a share nine times in ten, but another choice of orbitals often changes a share by 10 to 60% of itself, and typically moves a centre by 0.1 eV, or by 0.3 for an early metal's d and 0.7 for a metal's p."}, "notes": ["Our DFT code projects the states on free atoms' orbitals, made orthogonal by Löwdin's method, and our own script averages over energy, so counts and shares are approximate.", "A shell's centre is the mean energy of the middle 80% of its filled states, over all its element's atoms, and its marks are the means around their 10% and 90% points. Its count includes its share of the bonds, so a formally empty shell has one too.", "Energies are from the Fermi level, and states are counted down to −12 eV, or −17 for Y 4d, Ge 4s and Ge 4p. A shell may have gaps between its marks, so its centre is a mean and needn't be a level. Weight in a distant band can pull a mark far out, and the centre too.", "Densities of states are of both spins, and are converged to about 5%, except beside narrow peaks and in dips. Those at the Fermi level are averaged over about 0.1 eV, so beside a steep edge they take in its tail.", "The rest of the states lies in shells that aren't named, such as most elements' outer s, or in no orbital, as between the atoms. Most metals' empty p shells aren't projected on, so their neighbours' counts and shares take in part of that weight.", "The d shell of Y is wide enough to take in part of the neighbours' states, so its weight in the filled states and at the Fermi level can be too high."], "values": {"filled_shells": {"Y 4d": {"electrons_per_atom": 2.2, "centre_eV": -2.54, "lower_mark_eV": -8.3, "upper_mark_eV": -0.5}, "Ni 3d": {"electrons_per_atom": 8.9, "centre_eV": -2.45, "lower_mark_eV": -3.9, "upper_mark_eV": -1.0}, "Ge 4s": {"electrons_per_atom": 1.4, "centre_eV": -8.44, "lower_mark_eV": -11.0, "upper_mark_eV": -4.0}, "Ge 4p": {"electrons_per_atom": 2.8, "centre_eV": -2.83, "lower_mark_eV": -7.3, "upper_mark_eV": -0.7}}, "states_at_the_fermi_level_per_eV_per_atom": 0.31, "mean_states_per_eV_per_atom_in_ranges_from_the_fermi_level": {"−1.5 to 0 eV": 0.6, "−0.3 to 0 eV": 0.33, "0 to 0.3 eV": 0.36, "0 to 1.5 eV": 0.29}, "shares_at_the_fermi_level_percent": {"Ge 4p": 47, "Y 4d": 36, "Ni 3d": 9, "Ge 4s": 5, "the rest": 3}, "states_at_the_fermi_level_per_eV_per_atom_of_its_element": {"Y 4d": 0.36, "Ni 3d": 0.35, "Ge 4s": 0.024, "Ge 4p": 0.23}}, "structure": {"cell": {"a": 3.96, "b": 4.056, "c": 16.387}, "sites": [["Y", "1a", 0, 0, 0], ["Y", "1b", 0, 0.5, 0.4991], ["Y", "1c", 0.5, 0, 0.2126], ["Y", "1d", 0.5, 0.5, 0.7112], ["Ni", "1a", 0, 0, 0.791], ["Ge", "1a", 0, 0, 0.3596], ["Ge", "1a", 0, 0, 0.6497], ["Ge", "1b", 0, 0.5, 0.1579], ["Ge", "1b", 0, 0.5, 0.8651], ["Ge", "1c", 0.5, 0, 0.554], ["Ge", "1c", 0.5, 0, 0.8646], ["Ge", "1d", 0.5, 0.5, 0.0609], ["Ge", "1d", 0.5, 0.5, 0.3524]], "relaxed_in": "r²SCAN", "starting_structure": "a calculated one from the Alexandria database"}, "ground_state": {"method": "r²SCAN", "program": "our DFT code", "energy_above_hull_meV_per_atom": 16, "magnetic_order": "none"}, "notes_on_the_results": {"notes": ["Within 1.5 eV of the Fermi level the density of states, per eV and atom and averaged over about 0.1 eV, is highest (0.82) at −0.95 eV. Within 1.5 eV of the Fermi level it is lowest (0.23) at +0.95 eV."]}, "run_times": {"this_property": ["Our DFT code, r²SCAN single point with density of states (13 atoms, 243 k-points, 1,088-point k-mesh for the density of states): 85 s on 16 vCPUs (AMD EPYC)."]}}